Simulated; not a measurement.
{"formula": "C8H8N6NiS2", "space_group": "P2_1/c", "property": "electric field gradients and quadrupole couplings", "method": {"name": "r²SCAN+rVV10", "program": "our DFT code", "known_error": "In our tests on 74 crystals, none a known magnet or with a U, 83 quadrupole couplings lay typically 10% from the measured ones, but small ones can be far off, and in four salts with nearly degenerate d orbitals Fe's Mössbauer splittings were mostly 1.6 to 3 times too large."}, "notes": ["The gradients are for atoms at rest. Vzz is the tensor's principal value of largest size. A coupling is the size of eQVzz/h, for the isotope's tabulated quadrupole moment Q (Stone, IAEA, INDC(NDS)-0833, 2021). A site's number counts its element's sites in the structure's order.", "The gradient at Ni is less sure than the known error says. In our repeats of gradients over 0.3 × 10²¹ V/m² that passed our other checks, our DFT code's and VASP's sizes differed by over a quarter at 17 of 48 sites of Ni and 12 of 44 of Ir, against 4% of all others.", "The gradients are those of the magnetic state, whose order, uneven filling of the orbitals or slight distortion can give a site a gradient or an asymmetry that the structure's symmetry forbids. Where it makes a site's atoms differ, the largest is given. An NQR line leaves out the hyperfine field of that order, which would split it.", "Our tests had no ²H, and no ¹⁴N in a molecule. Where water or a CH₃, NH₃ or NH₄ group turns, a measured coupling is an average, and can be far smaller.", "The remaining notes are on the crystal's structure and ground state.", "Without a U, the gap in r²SCAN+rVV10 of a compound with moments on an open d shell can be several times too narrow.", "r²SCAN+rVV10 can choose the wrong magnetic order, or give one to a crystal that really has none."], "caution": "The crystal's structure or ground state is in some doubt; see the notes after the results.", "values": {"sites": {"Ni": {"Vzz_1e21_V_per_m2": 8.17, "asymmetry": 0.45, "isotope": "61Ni", "quadrupole_coupling_size_MHz": 32.0, "highest_NQR_line_MHz": 16.5}, "C1": {"Vzz_1e21_V_per_m2": -3.13, "asymmetry": 0.07}, "C2": {"Vzz_1e21_V_per_m2": -2.09, "asymmetry": 0.06}, "C3": {"Vzz_1e21_V_per_m2": -1.93, "asymmetry": 0.09}, "C4": {"Vzz_1e21_V_per_m2": -2.38, "asymmetry": 0.46}, "N1": {"Vzz_1e21_V_per_m2": -3.5, "asymmetry": 0.22, "Vzz_axis": "towards a neighbouring C", "isotope": "14N", "quadrupole_coupling_size_MHz": 1.73, "highest_NQR_line_MHz": 1.39}, "N2": {"Vzz_1e21_V_per_m2": -5.11, "asymmetry": 0.41, "Vzz_axis": "at 52° to its shortest bond (to C)", "isotope": "14N", "quadrupole_coupling_size_MHz": 2.52, "highest_NQR_line_MHz": 2.15}, "N3": {"Vzz_1e21_V_per_m2": -4.13, "asymmetry": 0.33, "Vzz_axis": "at 90° to the line to its nearest atom, an H", "isotope": "14N", "quadrupole_coupling_size_MHz": 2.04, "highest_NQR_line_MHz": 1.7}, "H1": {"Vzz_1e21_V_per_m2": 2.97, "asymmetry": 0.09, "isotope": "2H", "quadrupole_coupling_size_MHz": 0.205, "highest_NQR_line_MHz": 0.158}, "H2": {"Vzz_1e21_V_per_m2": 3.23, "asymmetry": 0.14, "isotope": "2H", "quadrupole_coupling_size_MHz": 0.223, "highest_NQR_line_MHz": 0.175}, "H3": {"Vzz_1e21_V_per_m2": 2.95, "asymmetry": 0.09, "isotope": "2H", "quadrupole_coupling_size_MHz": 0.204, "highest_NQR_line_MHz": 0.157}, "H4": {"Vzz_1e21_V_per_m2": 2.9, "asymmetry": 0.09, "isotope": "2H", "quadrupole_coupling_size_MHz": 0.201, "highest_NQR_line_MHz": 0.155}, "S": {"Vzz_1e21_V_per_m2": 21.1, "asymmetry": 0.24, "isotope": "33S", "quadrupole_coupling_size_MHz": 35.4, "highest_NQR_line_MHz": 17.8}}}, "structure": {"cell": {"a": 7.588, "b": 5.501, "c": 13.771, "beta": 108.01}, "sites": [["Ni", "2a", 0, 0, 0], ["C", "4e", 0.0646, 0.0151, 0.4001], ["C", "4e", 0.3482, 0.7111, 0.1281], ["C", "4e", 0.4158, 0.0703, 0.0873], ["C", "4e", 0.4633, 0.2672, 0.8345], ["N", "4e", 0.0827, 0.2078, 0.4379], ["N", "4e", 0.2738, 0.5772, 0.579], ["N", "4e", 0.4241, 0.0384, 0.861], ["H", "4e", 0.2631, 0.5587, 0.1337], ["H", "4e", 0.2962, 0.5369, 0.3477], ["H", "4e", 0.3566, 0.1104, 0.2916], ["H", "4e", 0.4071, 0.251, 0.056], ["S", "4e", 0.026, 0.7467, 0.3469]], "relaxed_in": "r²SCAN+rVV10", "starting_structure": "a measured one from the Crystallography Open Database"}, "ground_state": {"method": "r²SCAN+rVV10", "program": "our DFT code", "energy_above_hull_meV_per_atom": 195, "magnetic_order": "ferromagnetic", "kind_of_order_is_decided_in_this_method": false}, "notes_on_the_results": {"notes": ["By Löwdin's projections, N1's p orbital along the axis of Vzz holds 1.44 electrons, and the two across it 1.25 each on average; N2's p orbital along the axis of Vzz holds 1.52 electrons, and the two across it 1.23 each on average; N3's p orbital along the axis of Vzz holds 1.48 electrons, and the two across it 1.25 each on average. These counts move charge from anions to cations, so they compare only between sites with like neighbours, and to about 0.03 electron. In our tests such counts followed large changes of a gradient, but not always those of about 10%.", "The remaining notes are on the crystal's structure and ground state.", "Its volume ends 5% smaller than in the measured structure from which it began. The calculation leaves out thermal and zero-point expansion.", "The magnetic order is undecided, since the lowest states are too close to rank with confidence."]}, "run_times": {"this_property": ["Our DFT code, r²SCAN+rVV10 single point with electric field gradients (50 atoms, 96 k-points, spin-polarised): 77 s on 16 vCPUs (AMD EPYC).", "Our DFT code, r²SCAN+rVV10 single point (50 atoms, 96 k-points, spin-polarised): 1.9 min on 16 vCPUs (AMD EPYC).", "Together these used 51 vCPU-minutes."]}}